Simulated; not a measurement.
{"title": "A matched pair for the selective deposition of Ga₂O₃: GaCl₃, with no inhibitor, on Mo(110) and on SiO₂", "precursor": "GaCl₃ [gallium trichloride]", "series": ["Selective deposition: each precursor, with no inhibitor, on two surfaces. The first is bare Mo(110), and the second is amorphous SiO₂ with 4.1 OH per nm²"], "method": "Plane-wave PAW DFT, on periodic slabs. Learned potentials quenched any glass and proposed the poses and paths, and r²SCAN+rVV10 refined the lowest, so it gives the structures, bond lengths and charges. The other functionals' energies are single points on those structures, with hybrids only where the slab has a gap. A lower pose or path may exist, and only a few sorts of first reaction were searched.", "known_errors": "Such calculations failed our test of whether they predict a measured selectivity. A kinetic rule, which we fixed beforehand, turned their energies into a call of growth on one surface, on the other, or with no selectivity. It was right for 22 of 50 published cases (44%), where always saying “no selectivity” is right for 25. Of the 25 selective cases it got 6 and had 3 backwards, and it called 9 of the other 25 selective. Where all the functionals agreed it was right for 19 of 38. On 24 further cases it got 11, as does that same guess. This tests the slabs, the energies and that rule together, and says nothing of any one energy's accuracy. The simpler comparisons of rates that are given here weren't tested themselves, and neither they nor the methods' agreement should be read as a forecast of whether or where a film grows. Each surface is one small, ideal patch, which is taken to stay as it is. A rate is that of the most reactive site that was found, however scarce, so a face with few such sites can seem as reactive as one with many. Steps, grain boundaries, dirt, later reactions, the precursor's decomposition in the gas and the growth of nuclei are left out, so a ratio of first steps' rates isn't a film's selectivity. This method's transition states missed our check against measurements: r²SCAN+rVV10 put 18 of 19, mostly of small molecules on silicon and metals, lower against the gas than experiments do, and was off by 0.38 eV on average (76% of their mean size, or 3.7 decades in a rate at 250 °C), and rev-vdW-DF2 by 0.30 eV (59%). A second check judged r²SCAN+rVV10's mean errors by pass marks that we fixed beforehand. Its measurements are mostly of small molecules, and its desorptions mostly of weakly bound ones, near 200 K. The 55 free-energy barriers to desorption from metals were 22% off, mostly too high, which passes, but is no better than guessing one value for all (rev-vdW-DF2 was 30% off, mostly too low, and misses). Without Au and Ag r²SCAN+rVV10's error is 32%, which would miss. The 31 on bare oxides and graphite were 18% off, which passes (rev-vdW-DF2 was 29% off, and misses). The 20 prefactors of desorption were 1.5 decades off, mostly too high, which only just passes, but is no better than guessing one value for all. The 16 free-energy barriers to a first reaction on metals were 26% off, mostly too low, which misses (rev-vdW-DF2 was 26% off, mostly too low, and misses). The 14 free-energy barriers to a layer's decomposition on metals were 51% off, mostly too high, which misses, and is no better than guessing one value for all (rev-vdW-DF2 was 50% off, and misses). The worst was four times too high, in a perfect layer that left its fragments no free site, and 3 more layers gave no value. The 10 chances that a precursor reacts at a collision were 4.2 decades off, too high in 8, which misses, and is no better than guessing one value for all (rev-vdW-DF2 was 4.0 decades off, too high in 8, and misses). About half of those references are our estimates from the dose that saturates a face, whereas the calculation is for its best site. The 12 chances that H₂ or CH₄ reacts at a collision with a metal were 1.6 decades off, too high in 12, which passes (rev-vdW-DF2 was 1.0 decades off, too high in 10, and passes). The 43 full layers' densities were 27% off, which misses. On metals the outcome was right for 42 of 43 molecules that react on heating, and 18 of 27 that leave whole, which misses. Another 5 of its slowest cases hadn't ended. No rate was checked for a precursor of Mo, Ru or Hf, on a native oxide, or for any precursor on a layer. The SiO₂ slab isn't in its lowest form. The values here count from the slab as it was prepared, unless they say otherwise.", "definitions": "Energies are electronic ones, in eV, with no zero-point term. A binding energy, a top and a reaction energy count from the surface and the molecule apart, and are negative where they lie lower. A reaction's top is its highest saddle, or what stands in for one, and its products may lie higher still. Its barrier is that top above the whole molecule's bound state, as it's given. No barrier was searched between that state and the gas or a path's start, so the desorption barrier is taken as the binding's size. A reaction's values are those of the site where its path was followed, and its product may lie lower at another. A table of the fastest reaction's rates takes each method's own fastest at each temperature. A star marks what is bound to the surface, and ·H a molecule or ligand that has taken up a hydrogen.", "rates": {"about": "Rates are by transition-state theory, from each named method's energies on r²SCAN+rVV10's structures, with a value for each temperature. The spread is the range of the methods' logarithms. rev-vdW-DF2 and optB88-vdW are close kin, so their agreement shows little. Gases are ideal, with their translation, rigid rotation, symmetry number and spin. Calculated vibrations are r²SCAN+rVV10's harmonic ones, of the whole molecule and of the surface's light atoms that it engages. A small imaginary one counts as real, and any under 50 cm⁻¹ is raised to that. Every site is taken to cover 0.2 nm², to match the calculated one, to ignore its neighbours and to trap each molecule that strikes it while it's empty. Desorption follows from that by detailed balance. “At once” marks a constant over kT/h, about 10¹³ s⁻¹, where this theory fails and no spread is given. A reaction's rate is how fast an unreacted site is converted for good, if that were its only reaction. A product can fall back until its by-product leaves, or until a further step uses it up, which is assumed to take a second. Only the time that a site spends unreacted is counted, so a rate can exceed that step's. The rate includes the wait for a molecule, so it can't exceed the collisions, and methods that all reach that limit may still differ on the barrier. Tunnelling, other conformers and a weakly bound molecule's free gliding are left out, so the spread isn't the whole error. These are single steps on an ideal face, and not rates of growth.", "celsius": [150, 250, 350], "pressures_Pa": {"precursor": 10}}, "surfaces": {"Mo(110)": {"is": "bare Mo(110)", "work_function_eV": {"r²SCAN+rVV10": 4.74}}, "SiO₂": {"is": "amorphous SiO₂ with 4.1 OH per nm²", "note": "This is one patch of 1.5 nm² of one glass, whose sites differ from each other and from other patches'. It has strained small rings, and hollows about 5 Å deep.", "slab's_band_edges_from_the_vacuum_eV": {"r²SCAN+rVV10": {"highest_filled": -8.15, "lowest_empty": -1.93}, "HSE06-D3(BJ)": {"highest_filled": -9.09, "lowest_empty": -1.75}}}}, "precursor_on_the_clean_surfaces": {"Mo(110)": {"cell": "1.12 nm², 64 atoms before the gas, 3×3 k-points and 510 eV", "doubts": ["Some of these results are doubtful; see the notes after them."], "whole_molecule": "No adsorbed state in which it stays whole is given.", "fastest_reaction_by_r²SCAN+rVV10_at_250_C": {"equation": "GaCl₃ → Ga* + Cl* + Cl* + Cl*, in which further bonds part too", "doubts": ["Some of these results are doubtful; see the notes after them."], "sort": "scission of its Ga–Cl bond", "bader_charge_of_the_gas's_atoms_at_its_end_e": -1.85, "reaction_energy_eV": {"r²SCAN+rVV10": -5.3, "rev-vdW-DF2": -5.1, "optB88-vdW": -5.03, "spread": "0.27 eV (5%)"}, "vibrations": "calculated", "notes_on_the_results": {"doubts": ["No barrier was found on the path to its product, so its rate is an upper limit.", "In its product's settled form a further bond (Ga–Cl) is 38% longer than in the gas, and so has all but parted.", "Bonds other than its own changed too, and the energies include that.", "Its reaction energy is that of a lower form of the product, to which no way was calculated."]}}, "log10_rate_of_the_fastest_reaction_per_site_per_second": {"r²SCAN+rVV10": [4.3, 4.2, 4.2], "rev-vdW-DF2": [4.3, 4.2, 4.2], "optB88-vdW": [4.3, 4.2, 4.2], "spread": [0.0, 0.0, 0.0]}, "notes_on_the_results": {"doubts": ["No bound state of the whole molecule was found, as the poses that DFT relaxed reacted.", "The search for poses also met a reacted state (GaCl₃ → Ga* + Cl* + Cl* + Cl*) at about -5.8 eV in r²SCAN+rVV10, below the bound molecule and every product on the surface that is given. No path to it is given, so the molecule may be held more firmly than these values and rates suggest."]}}, "SiO₂": {"cell": "1.45 nm², 101 atoms before the gas, 1×1 k-points and 540 eV", "whole_molecule": {"held_by": "1 bond between its Ga and the face's O and 1 hydrogen bond between its Cl and the face's H", "shortest_distances_Å": {"its Ga to the face's O": 1.99, "its Cl to the face's H": 2.29}, "its_most_stretched_bond": "Ga–Cl, by 4%", "bader_charge_of_the_bound_molecule_e": -0.07, "binding_energy_eV": {"r²SCAN+rVV10": -1.38, "rev-vdW-DF2": -1.14, "optB88-vdW": -1.25, "HSE06-D3(BJ)": -1.35, "ωB97M-V": -1.32, "spread": "0.24 eV (17%)"}, "vibrations": "calculated", "desorption": {"log10_prefactor_per_second_at_250_C": 16.9, "log10_rate_constant_per_second": {"r²SCAN+rVV10": [1.5, 4.5, 6.5], "rev-vdW-DF2": [4.4, 6.8, 8.4], "optB88-vdW": [3.0, 5.7, 7.5], "HSE06-D3(BJ)": [1.8, 4.7, 6.7], "ωB97M-V": [2.2, 5.1, 7.0], "spread": [2.9, 2.3, 1.9]}}}, "fastest_reaction_by_r²SCAN+rVV10_at_250_C": {"equation": "O–H* + GaCl₃ → O–GaCl₂* + HCl", "sort": "exchange of its Cl with the face's O–H", "lengths_at_its_top_Å": {"O–H, parting": 1.38, "H–Cl, forming": 1.42, "Ga–O, forming": 1.86}, "barrier_eV": {"r²SCAN+rVV10": 0.8, "rev-vdW-DF2": 0.79, "optB88-vdW": 0.8, "HSE06-D3(BJ)": 0.89, "ωB97M-V": 0.94, "spread": "0.15 eV (19%)"}, "top_eV": {"r²SCAN+rVV10": -0.58, "rev-vdW-DF2": -0.35, "optB88-vdW": -0.45, "HSE06-D3(BJ)": -0.46, "ωB97M-V": -0.38, "spread": "0.23 eV (40%)"}, "reaction_energy_with_the_by_product_in_the_gas_eV": {"r²SCAN+rVV10": -0.2, "rev-vdW-DF2": -0.03, "optB88-vdW": -0.12, "HSE06-D3(BJ)": -0.16, "ωB97M-V": -0.19, "spread": "0.17 eV (85%)"}, "desorption_barrier_of_the_by_product_eV": {"r²SCAN+rVV10": 0.4, "rev-vdW-DF2": 0.33, "optB88-vdW": 0.37, "HSE06-D3(BJ)": 0.34, "ωB97M-V": 0.3, "spread": "0.10 eV (25%)"}, "vibrations": "calculated", "log10_prefactor_per_second_at_250_C": 11.9}, "log10_rate_of_the_fastest_reaction_per_site_per_second": {"r²SCAN+rVV10": [2.8, 4.1, 3.8], "rev-vdW-DF2": [3.1, 2.7, 2.2], "optB88-vdW": [3.2, 3.6, 3.0], "HSE06-D3(BJ)": [2.4, 3.6, 3.1], "ωB97M-V": [2.0, 3.0, 2.4], "spread": [1.2, 1.4, 1.6]}}}, "comparison": {"about": "These are calculated steps on ideal slabs, and no forecast of whether or where a film grows, even where the methods agree. A rule that we built on such steps called 22 of 50 published cases of selective deposition rightly (44%), where always saying “no selectivity” gets 25. What follows comes from the same states as the rates above. The precursor's uptake is how often an empty site gains it for at least a second. Where the bound molecule stays that long, every collision is assumed to count, less any that a calculated saddle before that state turns back. Otherwise it's the collisions times the chance of its likeliest reaction that leaves its central atom there. It has a range where a product can fall back or carry that atom off, or where the whole molecule, if it ignored its neighbours, would fill most sites but leaves within a second, as the further step that uses that state up takes a second or no time. Where r²SCAN+rVV10 has a by-product leave within that second, its calculated exit is the further step, and gives no range.", "log10_of_the_precursor's_uptake_on_Mo(110)_over_that_on_SiO₂": {"r²SCAN+rVV10": [0.0, 0.1, 0.4], "rev-vdW-DF2": [1.0, 1.5, 2.0], "optB88-vdW": [0.2, 0.6, 1.2], "spread": [1.0, 1.4, 1.6]}, "at_250_C": "By r²SCAN+rVV10, on Mo(110) the precursor is taken up by reacting (GaCl₃ → Ga* + Cl* + Cl* + Cl*, in which further bonds part too), at about 10^4 s⁻¹. On Mo(110) DFT didn't search for a barrier on the way to that path's start, so the rate may be too high. On SiO₂ the precursor is taken up by reacting (O–H* + GaCl₃ → O–GaCl₂* + HCl), at about 10^4 s⁻¹. Its calculated uptake is within tenfold on the two by r²SCAN+rVV10 and optB88-vdW, but at least tenfold faster on Mo(110) by rev-vdW-DF2. It's over 1 s⁻¹ on both by all 3 methods."}, "run_times": {"about": "Measured hours of all the calculations that this pair draws on, most of which other records share. A card is a GPU.", "programs": ["dft", "dft", "PET-MAD-S 1.6.0", "simple-dftd3 1.7"], "r²SCAN+rVV10": {"core_hours": 117.59}, "rev-vdW-DF2": {"core_hours": 7.64}, "optB88-vdW": {"core_hours": 7.37}, "HSE06-D3(BJ)": {"core_hours": 11.56}, "ωB97M-V": {"core_hours": 16.15, "card_hours": 0.01}, "searches, and other runs": {"core_hours": 29.7, "card_hours": 0.03}}}